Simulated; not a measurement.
{"formula": "YAg2ScS4", "space_group": "P2/m", "property": "band gap under pressure", "method": {"name": "r²SCAN, from cells of slightly less and more volume with the shape and atoms relaxed, at 0 K", "program": "dft", "known_error": "In our tests of r²SCAN on nine mostly stiff crystals without moments, the gap's dE/d ln V was on average 1.0 eV from the measured one and its dE/dP 7 meV per GPa, though a soft crystal's error per GPa can be many times that."}, "notes": ["The remaining notes are on the crystal's structure and ground state.", "r²SCAN puts Cu's and Ag's filled d levels too high, so such a compound's gap is typically 0.6 to 1.1 eV too narrow, and can close."], "caution": "Some of these results are doubtful; see the notes after them.", "values": {"gap_slope_with_pressure_meV_per_GPa": 5.6, "gap_slope_with_log_volume_eV": -0.37, "least_direct_gap_slope_with_log_volume_eV": -0.35, "hydrostatic_bulk_modulus_GPa": 66.4}, "structure": {"cell": {"a": 6.747, "b": 3.89, "c": 6.716, "beta": 111.45}, "sites": [["Ag", "1a", 0, 0, 0], ["Ag", "1e", 0.5, 0.5, 0], ["Y", "1f", 0, 0.5, 0.5], ["Sc", "1g", 0.5, 0, 0.5], ["S", "2m", 0.2641, 0, 0.7333], ["S", "2n", 0.2598, 0.5, 0.269]], "relaxed_in": "r²SCAN", "starting_structure": "a calculated one from the Alexandria database"}, "ground_state": {"method": "r²SCAN", "program": "dft", "energy_above_hull_meV_per_atom": 45, "band_gap_eV": 1.76, "magnetic_order": "none"}, "notes_on_the_results": {"notes": ["With 2% less and more volume (steps of 0.02 in ln V), and the shape and atoms relaxed, the pressure changes by +1.45 and −1.20 GPa, which is a bulk modulus of 66.4 GPa. Each 1% of volume changes a by 0.26%, b by 0.16% and c by 0.85%, and the angles too.", "The r²SCAN gap changes by +9 meV when squeezed and by −6 meV when stretched, so dE/d ln V is −0.37 eV and dE/dP is 5.6 meV per GPa.", "The least direct gap changes by +9 meV when squeezed and by −5 meV when stretched, so its dE/d ln V is −0.35 eV and its dE/dP is 5.2 meV per GPa. The two sides differ, so that slope is rough.", "In this method a strain lowers the structure's energy, so it is mechanically unstable, and these results are for it with its symmetry kept.", "A slope of under 1 eV in the volume is within the method's error, so even its sign is unsure."]}, "run_times": {"this_property": ["r²SCAN relaxation in a fixed cell, 9 runs (8 atoms, 240 k-points): from 9 s (2 steps) to 12 s (3 steps) on 16 vCPUs (AMD EPYC), summing to 94 s.", "r²SCAN single point with band energies, 3 runs (8 atoms, 54 k-points, bands at 73 k-points): 9 to 14 s each on 4 vCPUs (AMD EPYC), summing to 37 s.", "Together these used 28 vCPU-minutes."]}}